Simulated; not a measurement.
{"formula": "Ti2VO5(OH)", "space_group": "P2_1/c", "property": "band gap and magnetic moments under pressure", "method": {"name": "r²SCAN+U (U = 1.4 eV on Ti and 1 eV on V), from cells of slightly less and more volume with the shape and atoms relaxed, at 0 K", "program": "dft", "known_error": "In our tests of r²SCAN on nine mostly stiff crystals without moments, the gap's dE/d ln V was on average 1.0 eV from the measured one and its dE/dP 7 meV per GPa, though a soft crystal's error per GPa can be many times that, and those tests say nothing of a magnet's slopes."}, "notes": ["The remaining notes are on the crystal's structure and ground state.", "In our tests on oxides, the gap in r²SCAN with a U missed measured ones by 0.5 eV on average, and was about as often too wide as too narrow.", "r²SCAN+U can choose the wrong magnetic order, or give one to a crystal that really has none."], "caution": "Some of these results are doubtful; see the notes after them.", "values": {"gap_slope_with_pressure_meV_per_GPa": null, "gap_slope_with_log_volume_eV": null, "least_direct_gap_slope_with_log_volume_eV": null, "log_moment_slope_with_log_volume": 0.16, "hydrostatic_bulk_modulus_GPa": 164}, "structure": {"cell": {"a": 8.542, "b": 4.557, "c": 10.029, "beta": 92.74}, "sites": [["Ti", "4e", 0.0934, 0.0014, 0.3768], ["Ti", "4e", 0.2265, 0.0219, 0.1177], ["V", "4e", 0.4094, 0.5109, 0.3502], ["O", "4e", 0.074, 0.2213, 0.2043], ["O", "4e", 0.0886, 0.7126, 0.0408], ["O", "4e", 0.2421, 0.215, 0.9482], ["O", "4e", 0.2449, 0.7033, 0.7838], ["O", "4e", 0.4106, 0.2564, 0.1956], ["O", "4e", 0.4146, 0.7156, 0.5426], ["H", "4e", 0.4046, 0.5748, 0.0598]], "relaxed_in": "r²SCAN+U (U = 1.4 eV on Ti and 1 eV on V)", "starting_structure": "a calculated one from the Materials Project"}, "ground_state": {"method": "r²SCAN+U", "program": "dft", "energy_above_hull_meV_per_atom": 12, "band_gap_eV": 1.14, "magnetic_order": "ferromagnetic", "kind_of_order_is_decided_in_this_method": false}, "notes_on_the_results": {"notes": ["With 2% less and more volume (steps of 0.02 in ln V), and the shape and atoms relaxed, in the same magnetic order, the pressure changes by +3.46 and −3.10 GPa, which is a bulk modulus of 164 GPa. Each 1% of volume changes a by 0.26%, b by 0.57% and c by 0.18%, and the angles too.", "The r²SCAN+U gap changes by −5 meV when squeezed and by +30 meV when stretched. Those make no single slope. The squeezed side alone gives a dE/d ln V of 0.25 eV and the stretched side 1.49, and neither counts as a result.", "The least direct gap changes by −5 meV when squeezed and by +30 meV when stretched. Those make no single slope. The squeezed side alone gives a dE/d ln V of 0.25 eV and the stretched side 1.49, and neither counts as a result.", "The integral of the spin density's size, which is 0.22 μB per atom, changes by −0.30% when squeezed and by +0.33% when stretched, so d ln m/d ln V is 0.16. The net moment doesn't change.", "The remaining notes are on the crystal's structure and ground state.", "The magnetic order is undecided, since the lowest states are too close to rank with confidence."]}, "run_times": {"this_property": ["r²SCAN+U relaxation in a fixed cell, 9 runs (40 atoms, 96 k-points, spin-polarised): from 90 s to 3.9 min (both of those: 5 steps) on 16 vCPUs, summing to 27 min.", "r²SCAN+U single point with band energies, 3 runs (40 atoms, 96 k-points, bands at 56 k-points, spin-polarised): 43 s to 2.0 min each on 16 vCPUs, summing to 3.9 min.", "Together these used 8.2 vCPU-hours."]}}